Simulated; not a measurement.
{"formula": "CsMn(CN)3", "space_group": "Fm-3m", "property": "lattice thermal conductivity", "of": {"temperature_K": 600}, "method": {"name": "the phonons' Boltzmann equation with three-phonon, four-phonon and isotope scattering but none by electrons or spins, and wave-like tunnelling between branches, on forces from r²SCAN", "program": "The DFT code, and phono3py 4.13, with our own scripts for the force constants, the four-phonon rates and the isotopes' scattering", "known_error": "In our test on six metals, against the lattice's part in published calculations that have the electrons' scattering, three came within 15% and three were about 2 to 4 times too high, and four carbides and nitrides that we checked for their high values were 4 to 9 times too high. Our first tests had four-phonon rates from the quartic constants alone. With this record's method, on r²SCAN's or r²SCAN+rVV10's forces from the DFT code, 68 crystals' conductivities near 300 K lay a median of 12% above their measured values, and missed them by a factor of 1.3 on average. Most of those have no molecular ion. With these four-phonon rates, θ-TaN's comes out at half its measured value."}, "notes": ["The conductivity is a mean over directions, for the perfect lattice as it is at 0 K, whether or not that survives to this temperature.", "The force constants were fitted to the forces in 40 randomly displaced supercells, without the long-range forces of Born charges, which need a gap.", "The forces are those of the ferromagnetic state that was calculated, at 0 K. Heat that the spins carry is left out, and so is their scattering of phonons. That scattering would lower the lattice's part, above all where the spins are disordered.", "In r²SCAN the crystal has no gap, or one of under 0.1 eV. Heat that electrons carry, which is most of a good metal's, is left out, and so is their scattering of phonons. In our test, InAs, InSb and black phosphorus, whose calculated gaps are under 0.1 eV, came within 13% of their measured conductivities. Cu, TiC and θ-TaN came within 15% of the lattice's part in published calculations that have that scattering, but W was 4 times as high. Al was about 2 to 3.5 times as high as published even without it. TiN, HfN, TaC and NbC, which were checked for their high values, were 4 to 9 times as high as published lattice parts.", "The strongest bonds set the cubic forces' share, which says little of a loosely held atom.", "The carriers' medians are weighted by the heat that each mode carries, and that of the free path needn't be the product of the other two. These medians follow whichever modes still carry the heat, so more scattering can raise them.", "Branches are counted from the lowest at each wavevector.", "The phonons' mesh has 343 wavevectors, and a listed mode's share of the heat is that of all its equivalent wavevectors together. The modes nearest Γ also stand for the longer waves that the mesh misses, so their shares, and those of the lowest frequencies, depend on the mesh. The four-phonon rates are sampled at random, so the lifetime and share of a mode that is scattered mostly that way can be far off.", "Tunnelling between branches is in the conductivity, and is left out of the shares of the heat and of the medians.", "The heat capacity and the diffusivity too are the vibrations' alone.", "The supercells' electrons are smeared by 0.2 eV, which weakens any anomaly that comes from the Fermi surface.", "Wavevectors q are in the reciprocal axes of the conventional cell.", "The remaining notes are on the crystal's structure and ground state.", "Without a U, r²SCAN can turn an insulating salt or complex with moments into a metal.", "r²SCAN can give a metal moments that are too large, or that the real one lacks, and can choose the wrong order."], "caution": "Some of these results are doubtful; see the notes after them.", "values": {"conductivity_W_per_m_K": 2.4, "isotopically_pure_conductivity_W_per_m_K": 2.4, "conductivity_in_100_nm_grains_W_per_m_K": 2.3, "frequency_below_which_heat_is_carried_in_100_nm_grains_cm-1": {"50%": 130, "90%": 353}, "percent_of_heat_by_the_lowest_three_branches_in_100_nm_grains": 11, "lattice_thermal_diffusivity_mm2_per_s": 1.1, "isochoric_heat_capacity_MJ_per_m3_K": 2.2, "heat_carriers": {"median_free_path_nm": 3.5, "median_speed_km_per_s": 3.9, "median_lifetime_ps": 0.77, "percent_of_heat_capacity_that_carries_half_the_heat": 4.9}, "frequency_below_which_heat_is_carried_cm-1": {"50%": 125, "90%": 347}, "percent_of_heat_by_frequency_cm-1": {"0 to 100": 27, "100 to 150": 33, "150 to 200": 10, "200 to 250": 11, "250 to 300": 5, "300 to 350": 4, "350 to 400": 4, "400 to 450": 3, "over 450": 3}, "percent_of_heat_by_branch": {"1": 6, "2": 5, "3": 1, "4": 0, "5": 0, "6": 0, "7 to 48": 87}, "modes_that_carry_the_most_heat": [{"branch": 9, "at": "q = (6/7, 2/7, 0)", "equivalent_wavevectors": 24, "frequency_cm-1": 115, "speed_km_per_s": 7.6, "lifetime_ps": 0.92, "percent_of_heat": 3.6}, {"branch": 8, "at": "q = (4/7, 2/7, 0)", "equivalent_wavevectors": 24, "frequency_cm-1": 110, "speed_km_per_s": 7.1, "lifetime_ps": 0.94, "percent_of_heat": 3.2}, {"branch": 8, "at": "q = (5/7, 3/7, 1/7)", "equivalent_wavevectors": 48, "frequency_cm-1": 120, "speed_km_per_s": 5.7, "lifetime_ps": 0.69, "percent_of_heat": 3.0}, {"branch": 7, "at": "q = (5/7, 3/7, 1/7)", "equivalent_wavevectors": 48, "frequency_cm-1": 84, "speed_km_per_s": 5.8, "lifetime_ps": 0.59, "percent_of_heat": 2.7}, {"branch": 10, "at": "q = (5/7, 1/7, 1/7)", "equivalent_wavevectors": 24, "frequency_cm-1": 130, "speed_km_per_s": 6.3, "lifetime_ps": 0.91, "percent_of_heat": 2.5}, {"branch": 12, "at": "q = (3/7, 1/7, 1/7)", "equivalent_wavevectors": 24, "frequency_cm-1": 141, "speed_km_per_s": 6.7, "lifetime_ps": 0.78, "percent_of_heat": 2.4}, {"branch": 9, "at": "q = (6/7, 2/7, 2/7)", "equivalent_wavevectors": 24, "frequency_cm-1": 124, "speed_km_per_s": 6.1, "lifetime_ps": 0.87, "percent_of_heat": 2.2}, {"branch": 11, "at": "q = (6/7, 4/7, 0)", "equivalent_wavevectors": 24, "frequency_cm-1": 152, "speed_km_per_s": 6.4, "lifetime_ps": 0.72, "percent_of_heat": 2.1}], "heat_capacity_weighted_anharmonic_linewidth_percent_of_frequency": 4.0, "that_linewidth_without_four_phonon_scattering_percent": 1.9, "cubic_forces_at_classical_thermal_displacements_percent_of_harmonic": 21, "four_phonon_percent_of_heat_carrying_phonons_scattering": 34, "tunnelling_percent_of_conductivity": 22}, "structure": {"cell": {"a": 10.053}, "sites": [["Cs", "8c", 0.25, 0.25, 0.25], ["Mn", "4a", 0, 0, 0], ["Mn", "4b", 0.5, 0.5, 0.5], ["C", "24e", 0.1902, 0, 0], ["N", "24e", 0.3071, 0, 0]], "relaxed_in": "r²SCAN", "starting_structure": "a calculated one from the Materials Project"}, "ground_state": {"method": "r²SCAN", "program": "dft", "energy_above_hull_meV_per_atom": 95, "magnetic_order": "ferromagnetic"}, "notes_on_the_results": {"notes": ["The isotopes' scattering is by Tamura's formula, with each atom's density of modes from our own sum over 20,833 wavevectors, in place of phono3py's widths.", "The four-phonon rates are our own sum of the golden rule. Beside the quartic constants, their amplitude has the cubic ones in second order, which cancel much of the quartic term where stiff bonds swing. Here four-phonon scattering still gives much of the mean linewidth. Small errors in the fitted constants can spoil that cancellation, so the linewidth may be too high, and the conductivity too low.", "Resonances, which the three-phonon rates already count, are subtracted from the four-phonon ones, and a rate that then falls below zero is set to zero.", "The conductivity may not be converged, since in the relaxation-time approximation it changes by 14% between a coarser mesh of phonons and this one.", "The conductivity would be 50% higher without four-phonon scattering, and 1% lower in the relaxation-time approximation.", "Our own correction for the longest sound waves, which phono3py's mesh samples poorly, gives 3% of the conductivity.", "The grains' walls are taken to scatter every phonon. The conductivity in grains includes 0.52 W/(m K) of tunnelling, which was calculated again with the walls' scattering added to the modes' widths.", "Tunnelling isn't calculated again for the mean values without four-phonon scattering and with one isotope of each element, but is held at 0.52 W/(m K).", "By the fitted force constants, the lowest optical mode at Γ is 50 cm⁻¹, with 100% of its kinetic energy on Cs; and the lowest mode of the waves that double the cell, at X, is 43 cm⁻¹, moving the atoms mostly across the wavevector, with 99% of its kinetic energy on Cs. A mode can be low because its atoms are heavy, so these shares needn't show which atom is held most loosely.", "The fitted force constants give no imaginary phonon.", "Its harmonic spectrum, by frozen waves, isn't settled, since shifts of the atoms by about 0.003 Å changed the energy or the moments by more than harmonic forces allow. So its stability isn't known, and the same may have spoilt the numbers here."]}, "run_times": {"this_property": ["Drawing of randomly displaced supercells: 1 s on 4 vCPUs (AMD EPYC).", "r²SCAN single point, 44 runs (spin-polarised): from 56 s (48 atoms, 24 k-points) to 9.4 min (80 atoms, 50 k-points) on 16 vCPUs, summing to 1.7 h.", "phono3py and our own script, phonon Boltzmann transport with three-phonon scattering and randomly sampled four-phonon processes, after a fit of force constants to given forces (16 atoms, 343 three-phonon q-points): 20 min on 16 vCPUs (AMD EPYC).", "Together these used 32 vCPU-hours."]}}